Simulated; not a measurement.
{"formula": "CuAu6Zn3", "space_group": "P2_1/m", "property": "electric field gradients and quadrupole couplings", "method": {"name": "r²SCAN", "program": "dft", "known_error": "These runs use's own PAW data, which differ from the ground state's."}, "notes": ["The gradients are for atoms at rest. Vzz is the tensor's principal value of largest size. A coupling is the size of eQVzz/h, for the isotope's tabulated quadrupole moment Q (Stone, IAEA, INDC(NDS)-0833, 2021). A site's number counts its element's sites in the structure's order.", "Spin–orbit coupling is left out, which can move the gradients at and beside Au. In our tests it moved some heavy elements' by next to nothing, and Bi's in Bi₂Se₃ by over half."], "caution": "Some of these results are doubtful; see the notes after them.", "structure": {"cell": {"a": 7.478, "b": 4.593, "c": 9.876, "beta": 110.99}, "sites": [["Cu", "2e", 0.1157, 0.25, 0.0758], ["Au", "2e", 0.1023, 0.25, 0.5764], ["Au", "2e", 0.2891, 0.25, 0.365], ["Au", "2e", 0.5074, 0.25, 0.6671], ["Au", "2e", 0.5158, 0.25, 0.1709], ["Au", "2e", 0.729, 0.25, 0.983], ["Au", "2e", 0.9343, 0.25, 0.7918], ["Zn", "2e", 0.3181, 0.25, 0.8773], ["Zn", "2e", 0.7036, 0.25, 0.4746], ["Zn", "2e", 0.9067, 0.25, 0.2709]], "relaxed_in": "r²SCAN", "starting_structure": "a calculated one from the Alexandria database"}, "values": {"sites": {"Cu": {"Vzz_1e21_V_per_m2": 1.19, "asymmetry": 0.7, "isotope": "63Cu", "quadrupole_coupling_size_MHz": 6.31, "highest_NQR_line_MHz": 3.4}, "Au1": {"Vzz_1e21_V_per_m2": -5.42, "asymmetry": 0.18, "Vzz_axis": "at 66° to its shortest bond (to Zn)", "isotope": "197Au", "quadrupole_coupling_size_MHz": 71.7, "highest_NQR_line_MHz": 36.1}, "Au2": {"Vzz_1e21_V_per_m2": -4.55, "asymmetry": 0.77, "Vzz_axis": "at 80° to its shortest bond (to Zn)", "isotope": "197Au", "quadrupole_coupling_size_MHz": 60.2, "highest_NQR_line_MHz": 32.9}, "Au3": {"Vzz_1e21_V_per_m2": 3.72, "asymmetry": 0.11, "Vzz_axis": "towards a neighbouring Zn", "isotope": "197Au", "quadrupole_coupling_size_MHz": 49.3, "highest_NQR_line_MHz": 24.7}, "Au4": {"Vzz_1e21_V_per_m2": 7.58, "asymmetry": 0.81, "Vzz_axis": "at 39° to its shortest bond (to Zn)", "isotope": "197Au", "quadrupole_coupling_size_MHz": 100, "highest_NQR_line_MHz": 55.4}, "Au5": {"Vzz_1e21_V_per_m2": -9.1, "asymmetry": 0.12, "Vzz_axis": "towards a neighbouring Au", "isotope": "197Au", "quadrupole_coupling_size_MHz": 120, "highest_NQR_line_MHz": 60.3}, "Au6": {"Vzz_1e21_V_per_m2": -7.38, "asymmetry": 0.39, "Vzz_axis": "towards a neighbouring Au", "isotope": "197Au", "quadrupole_coupling_size_MHz": 97.6, "highest_NQR_line_MHz": 50.0}, "Zn1": {"Vzz_1e21_V_per_m2": 0.87, "asymmetry": 0.04, "isotope": "67Zn", "quadrupole_coupling_size_MHz": 2.58, "highest_NQR_line_MHz": 0.774}, "Zn2": {"Vzz_1e21_V_per_m2": -0.91, "asymmetry": 0.8, "isotope": "67Zn", "quadrupole_coupling_size_MHz": 2.68, "highest_NQR_line_MHz": 0.732}, "Zn3": {"Vzz_1e21_V_per_m2": -1.15, "asymmetry": 0.37, "isotope": "67Zn", "quadrupole_coupling_size_MHz": 3.41, "highest_NQR_line_MHz": 0.995}}}, "ground_state": {"method": "r²SCAN", "program": "dft", "energy_above_hull_meV_per_atom": 17, "magnetic_order": "none"}, "notes_on_the_results": {"notes": ["At Au1, a coarser mesh of k-points changes the gradient by 8%.", "At Au4, a coarser mesh of k-points changes the gradient by 6%.", "By Löwdin's projections in the DFT code, Au4's d orbitals hold 9.78 electrons, and dxy + dx²−y² − (dxz + dyz)/2 − dz² is 0.00, with z along the axis of Vzz; Au5's d orbitals hold 9.77 electrons, and dxy + dx²−y² − (dxz + dyz)/2 − dz² is +0.01, with z along the axis of Vzz; Au6's d orbitals hold 9.77 electrons, and dxy + dx²−y² − (dxz + dyz)/2 − dz² is +0.01, with z along the axis of Vzz. These counts move charge from anions to cations, so they compare only between sites with like neighbours, and to about 0.03 electron. A positive imbalance makes Vzz more positive, but uneven p orbitals, which aren't counted, often outweigh it.", "The gradient at Au1, Au2, Au3, Au4, Au5 and Au6 is less sure than the known error says. Those of linear gold(I) were 11 to 38% too small, and those of square-planar gold(III) up to 1.9 mm/s off, most of all where the measured one is near zero.", "At Cu, Zn1, Zn2 and Zn3, a coarser mesh of k-points may change the gradient by up to a quarter, or by 0.04 × 10²¹ V/m² where it is small.", "Where the asymmetry is near 1, Vzz's sign and axis say little."]}, "run_times": {"this_property": ["r²SCAN single point with electric field gradients (20 atoms, 616 k-points): 53 s on 16 vCPUs (Intel Xeon).", "r²SCAN single point with electric field gradients on a coarser k-mesh as a check (20 atoms, 288 k-points): 51 s on 16 vCPUs (Intel Xeon).", "r²SCAN single point (20 atoms, 280 k-points): 71 s on 16 vCPUs (Intel Xeon).", "Together these used 47 vCPU-minutes."]}}